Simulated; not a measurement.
{"material": "amorphous SiO₂/largely crystalline HfO₂ with an oxide layer of Ti, at 10.9×10¹⁴ cations/cm²", "family": "thinner and thicker dipole layers between amorphous silica and largely crystalline hafnia", "design": {"dopant": "Ti", "codopant": null, "share": 50, "cations": 12}, "added_cations_1e14_per_cm2": {"Ti": 10.88}, "method": "Learned potentials made this structure. NEP89 quenched the two films, and PET-MAD relaxed them, and then, with every mass set to 25 u, melted the middle of the stack at 5000 K, held it at 3200 K for 4.5 ps, cooled it to 1400 K in 9 ps and then to 100 K, and relaxed it. r²SCAN at 500 eV (PAW, Γ point, dipole correction) then relaxed it for up to 12 steps, towards 0.12 eV/Å. Atoms tagged 0 stayed where the potentials put them, and those tagged 2 moved as one body. The undoped stacks' and crystalline oxides' values were calculated beforehand in the DFT code, with the same PAW files. A threshold shift is the vacuum step of a blank, which is the same stack with a layer of HfO₂, less this stack's. The blank's layer has as many cations as this one. What HSE06 adds to the blank is taken from a blank with eight. No cell was tested for whether bonds still join the silica to the hafnia.", "check_against_measurements": "At this dose the method failed its check. With La, Al and Y, mean shifts from the blank were 0.37 V off, where predicting no shift gives 0.29, though the three came out in the measured order. From the stack with no layer, which wasn't the check's zero, they were 0.20 V off. The measured values were interpolated or scaled from other doses, and the other elements and quantities are unchecked at this one. Measured with Ti alone, in other stacks: about +0.25 V for 1 nm of its oxide (Maeng et al., Applied Physics Letters 96, 082905, 2010).", "limits": "There is no silicon channel, gate metal or fixed charge, and the layer was put at the interface by hand. The potentials have no explicit long-range electrostatics. PET-MAD's energies favour large dipoles more than r²SCAN's do, so it probably exaggerates differences between layers. The slab's free faces can set its gap. The melt's height is fixed by an assumed volume for each oxide, which the added thickness mostly repeats.", "note": "This is one small glass. Its step scatters from glass to glass by 0.6 to 1.2 V, depending on the layer, so only the mean of many is a prediction. A state's shares are as the DFT code divides it among the atoms, and another division would give other shares.", "zero_of_the_shifts": "The blank only adds HfO₂ to HfO₂, which should shift nothing, yet its vacuum step lies 0.41 ± 0.05 V from that of the stack with no layer, for an unknown cause. So the zero of these shifts is unsure by about that much, and those from the blank were mostly more negative than the measured ones. This layer's mean shift is negative from the blank and positive from the stack with no layer, so the calculation doesn't show which way it moves a threshold.", "threshold_shift_of_all_cells_V": {"mean": -0.198, "standard_error": 0.073, "cells": 126, "mean_from_the_stack_with_no_layer": 0.211}, "r2SCAN": {"vacuum_step_hafnia_less_silica_eV": -1.902, "slab_gap_eV": 3.17, "highest_filled_state_shares": {"O": 0.95, "Si": 0.02, "Hf": 0.0, "Ti": 0.03}, "lowest_empty_state_shares": {"O": 0.21, "Si": 0.0, "Hf": 0.02, "Ti": 0.76}, "threshold_shift_V": 0.032, "largest_force_left_eV_per_angstrom": 0.069, "dopants": {"Ti": {"effective_coordination_number": 4.48, "oxygen_bond_angstrom": 1.871, "share_of_its_oxygens_on_Si": 0.29, "share_of_its_oxygens_on_Hf": 0.61}}, "Si_O_Si_bridges": 41, "oxygens_on_one_Si": 14, "O_O_bonds": 0}, "structure_from_the_learned_potentials": {"cell_angstrom": [10.5, 10.5, 30.0], "elements": "O Si Si O Si Si O O O O O O O O Si Si O Si O O Si O Si O O O O O O O O O Si Si Si Si O Si O O O O O O O O O Si Si Si O O Si O Si Si Si O O Si O Si O O O O O O O O Si O O O O Hf O Hf Hf O O Hf O O Hf O O O O O O O O O Hf O O O O Hf Hf O Hf Hf Hf O O Hf O Hf O O Hf Hf Hf O Hf O Hf Hf O Hf O O O O O O O O O O O O Hf O O Hf O O Hf Hf O O O O Ti O O Ti Ti O O Ti O O O Ti Ti Ti O Ti O O O O O O O O O Ti Ti O Ti O O O Ti O", "tags": "001111010100100111101010100001111000001110011111100001000101111000001001212112212111211222221112121212211222212222211212111111122121111222211212111111111111111111111111111111111111", "positions_angstrom": [[3.792, 8.636, 7.69], [7.759, 6.128, 5.957], [9.92, 1.211, 9.526], [7.309, 0.874, 12.877], [0.148, 8.662, 8.994], [2.004, 9.425, 11.127], [2.529, 9.743, 5.76], [4.052, 5.28, 9.913], [0.84, 8.974, 7.564], [9.66, 7.38, 8.984], [9.82, 1.981, 8.092], [0.315, 0.647, 6.072], [1.248, 8.38, 10.156], [5.934, 2.507, 5.666], [5.158, 8.145, 8.431], [7.453, 1.61, 11.461], [4.151, 4.487, 12.463], [3.184, 1.113, 9.121], [7.627, 3.224, 11.68], [5.305, 6.587, 8.049], [1.336, 0.737, 13.298], [7.894, 6.068, 7.568], [4.815, 5.492, 11.353], [7.062, 10.428, 5.62], [6.631, 3.325, 9.315], [6.581, 5.103, 5.508], [7.075, 1.338, 7.818], [5.059, 8.904, 5.383], [7.426, 7.683, 5.548], [5.12, 8.525, 9.993], [7.819, 6.02, 13.34], [6.183, 1.169, 10.497], [7.377, 4.228, 10.429], [0.003, 4.905, 6.095], [1.467, 10.311, 6.845], [2.9, 5.617, 5.89], [6.392, 8.9, 7.688], [5.436, 4.038, 5.974], [4.774, 6.869, 12.192], [6.377, 5.355, 10.967], [10.022, 10.111, 9.329], [0.161, 3.307, 5.942], [8.515, 2.015, 5.769], [5.327, 2.262, 13.765], [2.899, 8.628, 12.217], [0.579, 1.951, 10.368], [3.007, 2.493, 9.957], [8.506, 5.677, 17.319], [6.084, 1.814, 9.003], [7.073, 1.446, 6.2], [10.377, 5.223, 7.694], [4.625, 1.343, 8.398], [3.629, 8.592, 6.054], [8.696, 4.958, 9.807], [6.535, 8.962, 6.049], [9.963, 1.967, 6.472], [4.356, 5.309, 8.313], [0.912, 10.13, 12.142], [9.2, 5.596, 5.374], [1.845, 2.656, 11.081], [2.924, 10.418, 10.215], [5.863, 0.716, 13.665], [6.605, 8.458, 12.599], [1.372, 5.433, 5.422], [4.016, 4.548, 5.302], [2.956, 5.472, 7.515], [5.168, 4.098, 7.589], [2.117, 0.875, 7.919], [0.074, 1.432, 13.992], [3.246, 7.139, 5.482], [9.157, 5.873, 8.547], [8.679, 1.253, 10.516], [4.257, 7.404, 24.698], [0.664, 3.703, 20.891], [0.76, 10.218, 24.653], [5.975, 0.049, 20.608], [4.348, 8.971, 20.964], [0.759, 3.598, 23.163], [4.26, 8.85, 23.176], [6.051, 0.113, 15.146], [6.012, 5.013, 22.681], [2.581, 3.484, 16.671], [5.174, 7.064, 17.264], [0.095, 8.179, 14.421], [4.259, 3.598, 23.165], [0.938, 1.131, 20.983], [4.246, 0.956, 20.414], [6.011, 10.263, 22.691], [0.758, 4.964, 24.638], [7.757, 10.218, 24.652], [7.761, 4.965, 24.638], [2.51, 5.012, 22.682], [7.73, 4.257, 20.932], [9.419, 6.03, 15.968], [0.523, 7.894, 19.438], [7.757, 2.16, 24.694], [2.495, 8.634, 19.124], [7.757, 7.405, 24.696], [4.709, 3.494, 16.154], [6.008, 6.26, 24.268], [4.486, 7.969, 19.039], [4.257, 2.158, 24.696], [0.759, 8.852, 23.178], [2.56, 4.813, 20.413], [2.452, 10.246, 16.826], [2.51, 2.483, 22.88], [9.509, 7.737, 22.886], [7.759, 8.851, 23.177], [9.508, 10.264, 22.696], [5.851, 4.996, 20.497], [6.008, 7.737, 22.885], [2.508, 10.264, 22.693], [9.508, 6.259, 24.268], [9.507, 1.016, 24.277], [2.509, 6.26, 24.268], [2.106, 10.314, 14.421], [9.568, 5.04, 20.452], [0.759, 2.16, 24.692], [9.371, 0.246, 20.693], [6.008, 1.013, 24.275], [8.128, 7.217, 17.791], [6.102, 9.088, 16.365], [9.177, 7.014, 20.234], [1.963, 0.683, 18.729], [3.3, 5.495, 16.721], [7.62, 1.162, 20.575], [4.259, 3.863, 21.092], [9.508, 2.485, 22.882], [4.263, 10.216, 24.65], [3.895, 6.201, 19.913], [4.26, 4.964, 24.638], [6.359, 6.91, 19.977], [4.274, 9.533, 17.37], [0.748, 9.124, 21.067], [9.494, 8.199, 16.148], [9.51, 5.012, 22.68], [6.007, 2.484, 22.881], [7.758, 3.599, 23.163], [2.51, 7.738, 22.886], [0.27, 7.644, 17.531], [2.615, 10.259, 20.528], [2.509, 1.015, 24.275], [9.398, 9.478, 19.127], [0.759, 7.404, 24.697], [6.258, 9.267, 18.936], [7.491, 7.888, 15.236], [4.638, 3.82, 14.271], [5.237, 5.605, 14.773], [9.239, 4.856, 18.488], [9.355, 0.345, 17.53], [5.422, 5.03, 17.008], [2.739, 3.839, 14.496], [2.633, 6.604, 13.96], [4.974, 8.733, 11.827], [1.665, 4.195, 11.498], [8.127, 9.68, 16.833], [7.768, 9.147, 21.093], [9.886, 2.505, 15.3], [3.748, 6.855, 15.533], [1.822, 8.42, 14.053], [0.248, 10.123, 16.665], [9.19, 5.332, 14.216], [8.833, 1.733, 16.518], [2.194, 1.837, 12.462], [4.995, 8.129, 14.871], [2.492, 8.285, 15.8], [2.231, 3.549, 18.778], [0.641, 3.395, 16.229], [7.214, 4.966, 16.688], [8.756, 3.639, 14.475], [0.358, 5.245, 13.498], [7.744, 8.016, 19.544], [6.458, 7.18, 13.868], [1.019, 6.116, 20.181], [2.082, 4.923, 13.15], [4.864, 10.364, 12.716], [2.847, 1.559, 16.372], [5.539, 4.382, 18.649], [1.009, 2.125, 19.496], [9.838, 1.595, 19.03]]}, "structure_after_r2SCAN": {"cell_angstrom": [10.5, 10.5, 30.0], "elements": "O Si Si O Si Si O O O O O O O O Si Si O Si O O Si O Si O O O O O O O O O Si Si Si Si O Si O O O O O O O O O Si Si Si O O Si O Si Si Si O O Si O Si O O O O O O O O Si O O O O Hf O Hf Hf O O Hf O O Hf O O O O O O O O O Hf O O O O Hf Hf O Hf Hf Hf O O Hf O Hf O O Hf Hf Hf O Hf O Hf Hf O Hf O O O O O O O O O O O O Hf O O Hf O O Hf Hf O O O O Ti O O Ti Ti O O Ti O O O Ti Ti Ti O Ti O O O O O O O O O Ti Ti O Ti O O O Ti O", "tags": "001111010100100111101010100001111000001110011111100001000101111000001001212112212111211222221112121212211222212222211212111111122121111222211212111111111111111111111111111111111111", "positions_angstrom": [[3.792, 8.636, 7.69], [7.759, 6.128, 5.957], [9.926, 1.191, 9.51], [7.356, 0.815, 12.829], [0.158, 8.64, 8.987], [2.046, 9.377, 11.05], [2.529, 9.743, 5.76], [4.034, 5.298, 9.903], [0.84, 8.974, 7.564], [9.65, 7.38, 8.989], [9.82, 1.981, 8.092], [0.315, 0.647, 6.072], [1.294, 8.316, 10.104], [5.934, 2.507, 5.666], [5.158, 8.145, 8.431], [7.459, 1.592, 11.429], [4.162, 4.453, 12.379], [3.192, 1.101, 9.102], [7.628, 3.205, 11.66], [5.305, 6.587, 8.049], [1.361, 0.689, 13.21], [7.894, 6.068, 7.568], [4.836, 5.485, 11.31], [7.062, 10.428, 5.62], [6.642, 3.314, 9.295], [6.581, 5.103, 5.508], [7.075, 1.338, 7.818], [5.059, 8.904, 5.383], [7.426, 7.683, 5.548], [5.131, 8.525, 9.987], [7.866, 5.986, 13.168], [6.172, 1.163, 10.49], [7.394, 4.208, 10.404], [0.003, 4.905, 6.095], [1.467, 10.311, 6.845], [2.9, 5.617, 5.89], [6.392, 8.9, 7.688], [5.436, 4.038, 5.974], [4.832, 6.848, 12.173], [6.386, 5.339, 10.911], [10.061, 10.091, 9.355], [0.161, 3.307, 5.942], [8.515, 2.015, 5.769], [5.406, 2.239, 13.665], [2.94, 8.583, 12.146], [0.572, 1.924, 10.369], [3.008, 2.477, 9.934], [8.543, 5.609, 17.128], [6.083, 1.808, 8.995], [7.073, 1.446, 6.2], [10.377, 5.223, 7.694], [4.625, 1.343, 8.398], [3.629, 8.592, 6.054], [8.716, 4.941, 9.801], [6.535, 8.962, 6.049], [9.963, 1.967, 6.472], [4.356, 5.309, 8.313], [0.959, 10.089, 12.051], [9.2, 5.596, 5.374], [1.844, 2.636, 11.042], [2.968, 10.386, 10.176], [5.911, 0.684, 13.611], [6.663, 8.453, 12.517], [1.372, 5.433, 5.422], [4.016, 4.548, 5.302], [2.956, 5.472, 7.515], [5.168, 4.098, 7.589], [2.117, 0.875, 7.919], [0.065, 1.332, 13.885], [3.246, 7.139, 5.482], [9.157, 5.873, 8.547], [8.664, 1.241, 10.466], [4.284, 7.337, 24.496], [0.691, 3.628, 20.705], [0.786, 10.151, 24.451], [6.018, -0.028, 20.398], [4.39, 8.89, 20.765], [0.786, 3.531, 22.961], [4.286, 8.783, 22.974], [6.084, 0.081, 15.092], [6.038, 4.946, 22.479], [2.61, 3.423, 16.523], [5.218, 6.982, 17.101], [0.147, 8.134, 14.248], [4.285, 3.53, 22.963], [0.977, 1.069, 20.815], [4.279, 0.864, 20.221], [6.038, 10.196, 22.489], [0.785, 4.896, 24.436], [7.783, 10.15, 24.45], [7.788, 4.897, 24.436], [2.536, 4.945, 22.48], [7.763, 4.186, 20.743], [9.455, 5.978, 15.789], [0.557, 7.814, 19.245], [7.783, 2.093, 24.492], [2.514, 8.545, 18.956], [7.783, 7.337, 24.494], [4.74, 3.429, 16.026], [6.034, 6.192, 24.066], [4.507, 7.889, 18.86], [4.283, 2.091, 24.494], [0.786, 8.784, 22.976], [2.59, 4.738, 20.229], [2.498, 10.191, 16.658], [2.536, 2.416, 22.678], [9.536, 7.67, 22.684], [7.785, 8.784, 22.974], [9.534, 10.196, 22.494], [5.885, 4.923, 20.304], [6.034, 7.67, 22.683], [2.535, 10.197, 22.491], [9.535, 6.191, 24.066], [9.534, 0.949, 24.075], [2.535, 6.192, 24.066], [2.146, 10.273, 14.329], [9.602, 4.967, 20.257], [0.785, 2.093, 24.49], [9.421, 0.161, 20.497], [6.035, 0.945, 24.072], [8.149, 7.135, 17.617], [6.156, 9.018, 16.257], [9.202, 6.931, 20.051], [1.986, 0.594, 18.558], [3.346, 5.43, 16.588], [7.662, 1.072, 20.378], [4.289, 3.797, 20.896], [9.534, 2.418, 22.68], [4.289, 10.149, 24.448], [3.918, 6.111, 19.699], [4.286, 4.896, 24.436], [6.378, 6.843, 19.8], [4.296, 9.45, 17.228], [0.755, 9.066, 20.868], [9.542, 8.142, 15.959], [9.536, 4.945, 22.478], [6.033, 2.417, 22.679], [7.784, 3.532, 22.961], [2.536, 7.671, 22.684], [0.292, 7.558, 17.346], [2.651, 10.187, 20.336], [2.535, 0.947, 24.073], [9.431, 9.394, 18.939], [0.785, 7.337, 24.495], [6.307, 9.19, 18.714], [7.53, 7.818, 15.109], [4.678, 3.776, 14.158], [5.293, 5.542, 14.651], [9.281, 4.789, 18.296], [9.392, 0.276, 17.356], [5.479, 4.96, 16.845], [2.768, 3.79, 14.385], [2.669, 6.557, 13.848], [5.007, 8.724, 11.805], [1.658, 4.183, 11.417], [8.183, 9.603, 16.666], [7.787, 9.068, 20.896], [9.892, 2.436, 15.173], [3.802, 6.802, 15.412], [1.874, 8.366, 13.928], [0.29, 10.064, 16.497], [9.204, 5.242, 14.059], [8.826, 1.674, 16.383], [2.212, 1.827, 12.424], [5.035, 8.075, 14.746], [2.53, 8.219, 15.671], [2.268, 3.461, 18.616], [0.661, 3.301, 16.1], [7.266, 4.888, 16.483], [8.761, 3.562, 14.33], [0.394, 5.206, 13.424], [7.776, 7.931, 19.356], [6.514, 7.122, 13.728], [1.044, 6.035, 19.98], [2.111, 4.887, 13.054], [4.873, 10.346, 12.695], [2.906, 1.511, 16.246], [5.634, 4.286, 18.476], [1.042, 2.055, 19.325], [9.88, 1.514, 18.856]]}, "run_times": ["melt and quench of 2 cells with the learned potential PET-MAD, 64 runs (180 atoms): 2,387 to 5,662 s each on 4 vCPUs (AMD EPYC, Intel Xeon).", "r²SCAN relaxation, 128 runs (180 atoms): 97 to 650 s each on 16 vCPUs (AMD EPYC, Intel Xeon).", "HSE06 single point, 4 runs (180 atoms): 464 to 600 s each on 16 vCPUs (AMD EPYC)."]}